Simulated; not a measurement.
{"series": "Responses to fields and strains: ZrO2 with n Si on cation sites, in a cell of 32 formula units, as a (001) film at -2% strain", "what_changes": "the number n", "about": "These values are gathered from the members' own records, and the series may have further members that aren't given here. A pair of members is compared in the methods that have both. The methods disagree on it if two put it in opposite orders, each by more than any stated margin, and it's otherwise too close to tell if one is within that margin. Signs are counted likewise. A percentage is null where the mean size is within the margin. Agreement between methods doesn't show that they're right.", "quantities": [{"quantity": "the polar phase's static permittivity normal to the film", "methods_and_checks": ["DFT, for one domain at 0 K, from structures that the learned potential PET-MAD proposed. Each functional has its own relaxations. Against measurements, the static permittivity of stress-free cells in r²SCAN+rVV10 had errors of −31 to +145% (8 values) in HfO2 and its alloys and −11 to +27% (6 values) in ZrO2 and its alloys."], "members": [{"member": "n = 0 (Zr32O64)", "r²SCAN+rVV10": 25.7, "r²SCAN": 26.4, "PBEsol": 26.4, "LDA": 24.9}, {"member": "n = 2 (Zr30Si2O64)", "r²SCAN+rVV10": 32.5, "r²SCAN": 32.6, "PBEsol": 39.5, "LDA": 42.2}], "agreement": {"margin": 0.3, "all methods": {"on_each_member's_sign": {"agree": 2, "disagree": 0}, "on_each_pair's_order": {"agree": 1, "disagree": 0}}, "r²SCAN against r²SCAN+rVV10": {"on_each_member's_sign": {"agree": 2, "disagree": 0}, "on_each_pair's_order": {"agree": 1, "disagree": 0}, "mean_difference": 0.4, "mean_absolute_difference_as_percent_of_the_mean_size": 1.4, "mean_absolute_difference_in_changes_between_members_as_percent_of_their_mean_size": 8.8}, "PBEsol against r²SCAN+rVV10": {"on_each_member's_sign": {"agree": 2, "disagree": 0}, "on_each_pair's_order": {"agree": 1, "disagree": 0}, "mean_difference": 3.85, "mean_absolute_difference_as_percent_of_the_mean_size": 13.2, "mean_absolute_difference_in_changes_between_members_as_percent_of_their_mean_size": 92.6}, "LDA against r²SCAN+rVV10": {"on_each_member's_sign": {"agree": 2, "disagree": 0}, "on_each_pair's_order": {"agree": 1, "disagree": 0}, "mean_difference": 4.45, "mean_absolute_difference_as_percent_of_the_mean_size": 18.0, "mean_absolute_difference_in_changes_between_members_as_percent_of_their_mean_size": 154.4}}}, {"quantity": "the polar phase's e33, in C/m²", "methods_and_checks": ["DFT, for one domain at 0 K, from structures that the learned potential PET-MAD proposed. Each functional has its own relaxations. Signs are for an axis along the polarisation, as counted from the fluorite structure. This quantity wasn't checked against measurements in HfO2 or ZrO2."], "members": [{"member": "n = 0 (Zr32O64)", "r²SCAN+rVV10": -0.98, "r²SCAN": -0.76, "PBEsol": -0.9, "LDA": -1.19}, {"member": "n = 2 (Zr30Si2O64)", "r²SCAN+rVV10": -1.16, "r²SCAN": -1.01, "PBEsol": -1.54, "LDA": -1.96}], "agreement": {"margin": 0.015, "all methods": {"on_each_member's_sign": {"agree": 2, "disagree": 0}, "on_each_pair's_order": {"agree": 1, "disagree": 0}}, "r²SCAN against r²SCAN+rVV10": {"on_each_member's_sign": {"agree": 2, "disagree": 0}, "on_each_pair's_order": {"agree": 1, "disagree": 0}, "mean_difference": 0.185, "mean_absolute_difference_as_percent_of_the_mean_size": 17.3, "mean_absolute_difference_in_changes_between_members_as_percent_of_their_mean_size": 38.9}, "PBEsol against r²SCAN+rVV10": {"on_each_member's_sign": {"agree": 2, "disagree": 0}, "on_each_pair's_order": {"agree": 1, "disagree": 0}, "mean_difference": -0.15, "mean_absolute_difference_as_percent_of_the_mean_size": 21.5, "mean_absolute_difference_in_changes_between_members_as_percent_of_their_mean_size": 255.6}, "LDA against r²SCAN+rVV10": {"on_each_member's_sign": {"agree": 2, "disagree": 0}, "on_each_pair's_order": {"agree": 1, "disagree": 0}, "mean_difference": -0.505, "mean_absolute_difference_as_percent_of_the_mean_size": 47.2, "mean_absolute_difference_in_changes_between_members_as_percent_of_their_mean_size": 327.8}}}, {"quantity": "the polar phase's d33 with its plane clamped, in pm/V", "methods_and_checks": ["DFT, for one domain at 0 K, from structures that the learned potential PET-MAD proposed. Each functional has its own relaxations. Signs are for an axis along the polarisation, as counted from the fluorite structure. This quantity wasn't checked against measurements in HfO2 or ZrO2."], "members": [{"member": "n = 0 (Zr32O64)", "r²SCAN+rVV10": -2.43, "r²SCAN": -1.87, "PBEsol": -2.28, "LDA": -2.91}, {"member": "n = 2 (Zr30Si2O64)", "r²SCAN+rVV10": -2.94, "r²SCAN": -2.62, "PBEsol": -3.91, "LDA": -4.82}], "agreement": {"margin": 0.05, "all methods": {"on_each_member's_sign": {"agree": 2, "disagree": 0}, "on_each_pair's_order": {"agree": 1, "disagree": 0}}, "r²SCAN against r²SCAN+rVV10": {"on_each_member's_sign": {"agree": 2, "disagree": 0}, "on_each_pair's_order": {"agree": 1, "disagree": 0}, "mean_difference": 0.44, "mean_absolute_difference_as_percent_of_the_mean_size": 16.4, "mean_absolute_difference_in_changes_between_members_as_percent_of_their_mean_size": 47.1}, "PBEsol against r²SCAN+rVV10": {"on_each_member's_sign": {"agree": 2, "disagree": 0}, "on_each_pair's_order": {"agree": 1, "disagree": 0}, "mean_difference": -0.41, "mean_absolute_difference_as_percent_of_the_mean_size": 20.9, "mean_absolute_difference_in_changes_between_members_as_percent_of_their_mean_size": 219.6}, "LDA against r²SCAN+rVV10": {"on_each_member's_sign": {"agree": 2, "disagree": 0}, "on_each_pair's_order": {"agree": 1, "disagree": 0}, "mean_difference": -1.18, "mean_absolute_difference_as_percent_of_the_mean_size": 43.9, "mean_absolute_difference_in_changes_between_members_as_percent_of_their_mean_size": 274.5}}}, {"quantity": "the tetragonal phase's static permittivity normal to the film, with its fourfold axis in the film's plane", "methods_and_checks": ["DFT, for one domain at 0 K, from structures that the learned potential PET-MAD proposed. Each functional has its own relaxations. Against measurements, the static permittivity of stress-free cells in r²SCAN+rVV10 had errors of −31 to +145% (8 values) in HfO2 and its alloys and −11 to +27% (6 values) in ZrO2 and its alloys."], "members": [{"member": "n = 0 (Zr32O64)", "r²SCAN+rVV10": 52.7, "r²SCAN": 59.8, "PBEsol": 56.1, "LDA": 45.2}, {"member": "n = 2 (Zr30Si2O64)", "r²SCAN+rVV10": 42.6, "r²SCAN": 44.1, "PBEsol": 45.2, "LDA": 39.4}], "agreement": {"margin": 0.5, "all methods": {"on_each_member's_sign": {"agree": 2, "disagree": 0}, "on_each_pair's_order": {"agree": 1, "disagree": 0}}, "r²SCAN against r²SCAN+rVV10": {"on_each_member's_sign": {"agree": 2, "disagree": 0}, "on_each_pair's_order": {"agree": 1, "disagree": 0}, "mean_difference": 4.3, "mean_absolute_difference_as_percent_of_the_mean_size": 9.0, "mean_absolute_difference_in_changes_between_members_as_percent_of_their_mean_size": 55.4}, "PBEsol against r²SCAN+rVV10": {"on_each_member's_sign": {"agree": 2, "disagree": 0}, "on_each_pair's_order": {"agree": 1, "disagree": 0}, "mean_difference": 3.0, "mean_absolute_difference_as_percent_of_the_mean_size": 6.3, "mean_absolute_difference_in_changes_between_members_as_percent_of_their_mean_size": 7.9}, "LDA against r²SCAN+rVV10": {"on_each_member's_sign": {"agree": 2, "disagree": 0}, "on_each_pair's_order": {"agree": 1, "disagree": 0}, "mean_difference": -5.35, "mean_absolute_difference_as_percent_of_the_mean_size": 11.2, "mean_absolute_difference_in_changes_between_members_as_percent_of_their_mean_size": 42.6}}}, {"quantity": "the monoclinic phase's static permittivity normal to the film, with its long axis (when stress-free) along the film's normal and its twofold axis in the film's plane", "methods_and_checks": ["DFT, for one domain at 0 K, from structures that the learned potential PET-MAD proposed. Each functional has its own relaxations. Against measurements, the static permittivity of stress-free cells in r²SCAN+rVV10 had errors of −31 to +145% (8 values) in HfO2 and its alloys and −11 to +27% (6 values) in ZrO2 and its alloys."], "members": [{"member": "n = 0 (Zr32O64)", "r²SCAN+rVV10": 16.0, "r²SCAN": 16.2, "PBEsol": 16.4, "LDA": 15.6}, {"member": "n = 2 (Zr30Si2O64)", "note": "In every method the monoclinic cell lies 31 to 33% of the way from the pure phase to the tetragonal phase, so its permittivity can be far from an undistorted one's.", "r²SCAN+rVV10": 17.2, "r²SCAN": 17.6, "PBEsol": 18.2, "LDA": 17.4}], "agreement": {"margin": 0.2, "all methods": {"on_each_member's_sign": {"agree": 2, "disagree": 0}, "on_each_pair's_order": {"agree": 1, "disagree": 0}}, "r²SCAN against r²SCAN+rVV10": {"on_each_member's_sign": {"agree": 2, "disagree": 0}, "on_each_pair's_order": {"agree": 1, "disagree": 0}, "mean_difference": 0.3, "mean_absolute_difference_as_percent_of_the_mean_size": 1.8, "mean_absolute_difference_in_changes_between_members_as_percent_of_their_mean_size": 16.7}, "PBEsol against r²SCAN+rVV10": {"on_each_member's_sign": {"agree": 2, "disagree": 0}, "on_each_pair's_order": {"agree": 1, "disagree": 0}, "mean_difference": 0.7, "mean_absolute_difference_as_percent_of_the_mean_size": 4.2, "mean_absolute_difference_in_changes_between_members_as_percent_of_their_mean_size": 50.0}, "LDA against r²SCAN+rVV10": {"on_each_member's_sign": {"agree": 2, "disagree": 0}, "on_each_pair's_order": {"agree": 1, "disagree": 0}, "mean_difference": -0.1, "mean_absolute_difference_as_percent_of_the_mean_size": 1.8, "mean_absolute_difference_in_changes_between_members_as_percent_of_their_mean_size": 50.0}}}]}